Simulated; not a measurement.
{"formula": "Ti2Co2IrPtZn2", "space_group": "P-4m2", "property": "magnetic ground state among collinear orders", "method": {"name": "r²SCAN", "program": "dft", "known_error": "On metals of V to Ni other than oxides and halides in our tests, it told rightly whether a magnet has a net moment or is an antiferromagnet in 82 of 96, made strong magnets' net moments 14% too large on average, and gave moments to 13 of 22 that have no magnetic order. Its competing phases and elements may have used any of our builds. Put on one zero, their energies agreed within 0.13 meV per atom in nine of ten, but about one magnetic run in fifty ended in another state."}, "notes": ["The moments are spins alone, and a site's is that within a sphere whose radius is about 0.4 of its atom's shortest bond.", "A label such as Co1 counts that element's sites, in the structure's order.", "The values with spin–orbit coupling rest on a further run, with no atom moved and the spins started along c. All the others leave it out.", "Plain r²SCAN's moments in the antiferromagnetic metals that we tested were about right where the measured ones are large, but 1 to 2 μB too high where those are about 2 μB or less. Plain r²SCAN also gives moments, small or large, to many metals that have no magnetic order."], "caution": "Some of these results are doubtful; see the notes after them.", "values": {"magnetic_order": "antiferromagnetic", "kind_of_order_is_decided_in_this_method": true, "net_moment_μB_per_formula_unit": 0.0, "site_moments_μB": {"Co1": [1.38, -1.38], "Co2": [1.43, -1.43], "Ir": [0.1, -0.1], "Pt": [0.07, -0.07]}, "with_spin_orbit": {"sizes_of_spin_moments_μB": {"Co": 1.41}}, "without_it_on_the_same_k_points": {"sizes_of_spin_moments_μB": {"Co": 1.4}}, "list_of_orders": [{"order": "the ground state's order (spins opposed in all of the Co1–Co1 pairs at 4.24 Å, all of the Co2–Co2 pairs at 4.24 Å, half of the Co1–Co2 pairs at 4.25 Å, none of the Co1–Co1 pairs at 6.03 Å and none of the Co2–Co2 pairs at 6.03 Å)", "energy_meV_per_magnetic_atom": -48}, {"order": "spins opposed in none of the Co1–Co1 pairs at 4.24 Å, none of the Co2–Co2 pairs at 4.24 Å, all of the Co1–Co2 pairs at 4.25 Å, none of the Co1–Co1 pairs at 6.03 Å and none of the Co2–Co2 pairs at 6.03 Å", "energy_meV_per_magnetic_atom": -43}, {"order": "spins opposed in none of the Co1–Co1 pairs at 4.24 Å, all of the Co2–Co2 pairs at 4.24 Å, half of the Co1–Co2 pairs at 4.25 Å, none of the Co1–Co1 pairs at 6.03 Å and none of the Co2–Co2 pairs at 6.03 Å", "energy_meV_per_magnetic_atom": -39}, {"order": "parallel spins", "energy_meV_per_magnetic_atom": 0}]}, "structure": {"cell": {"a": 4.24, "c": 6.014}, "sites": [["Ti", "2g", 0, 0.5, 0.2441], ["Co", "1a", 0, 0, 0], ["Co", "1c", 0.5, 0.5, 0.5], ["Ir", "1b", 0.5, 0.5, 0], ["Pt", "1d", 0, 0, 0.5], ["Zn", "2g", 0, 0.5, 0.7505]], "relaxed_in": "r²SCAN", "starting_structure": "a calculated one from the Open Quantum Materials Database"}, "ground_state": {"method": "r²SCAN", "program": "dft", "energy_above_hull_meV_per_atom": 0}, "notes_on_the_results": {"notes": ["By their coarse meshes of k-points, the list's energies can be several meV off.", "Spins are opposed in all of the Co1–Co1 pairs at 4.24 Å and in all of the Co2–Co2 pairs at 4.24 Å. The spins form alternating (110) layers, 3.0 Å apart.", "This is the lowest state found from 12 collinear starts. The list's distances and energies, per Co, are from rougher runs with fewer k-points, on the structure relaxed from parallel spins. With the two compared states relaxed and with the full k-points, this state lies 47 meV per Co below parallel spins. The list leaves out further states, from −35 up."]}}